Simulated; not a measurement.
{"fragment": "SiH3N(CH3)2", "formula": "SiC2H9N", "covered_by": "Mo*, 24 in the cell, or 19.4 a nm²", "face": "tetragonal MoSi₂(112)", "about": "Part of a network of reactions for the thermal atomic layer deposition of MoSi2 on itself. The slab was cut from the crystal at rev-vdW-DF2's lattice (a = 3.215, c = 7.867 Å), and is 8.3 Å thick, with its lowest 57% of atoms held and Si outermost. In rev-vdW-DF2 it had the lowest surface energy of 19 endings of 9 low-index faces that aren't polar, each in its smallest cell, at chemical potentials midway between those of the film's equilibria with its two neighbouring solids. In rev-vdW-DF2's tests of this slab with Cl, CO and an adatom, a finer k-mesh than the energies' moved an energy of adsorption by up to 0.02 eV (1.8%), a wider cell (where the site was the same) by 0.03 eV (2.3%), and more held layers by 0.09 eV (7.4%), where the percentages are of those energies' mean size. Its outer atoms shift off their symmetric places, in patterns that lie within 0.02 eV a cell of one another. The film is taken to be this form of the crystal, though it may grow in another, or be amorphous.", "method": "Plane-wave PAW DFT in our DFT code. rev-vdW-DF2 made the structures and vibrations, from starts that learned potentials proposed, and r²SCAN+rVV10, optB88-vdW and RPBE are single points on those structures. optB88-vdW is close kin to rev-vdW-DF2, so their agreement shows little. RPBE has no dispersion, so it binds large fragments too weakly, to the slab and to each other. A star marks what is adsorbed. Energies are electronic, with no zero-point energy unless they say so. PET-MAD ran with D3 dispersion. The slab is Mo24Si60, with its lowest 48 atoms held, in a cell of 1.24 nm² by 27.5 Å, with a dipole correction. Its k-mesh is 2×2 shifted for structures and 3×3 for energies, which are extrapolated from a Gaussian smearing of 0.2 eV. Each energy had a search for lower electronic states. rev-vdW-DF2's also tested for a magnet, and the other methods have spin only where it found one. In a bond or a structure the slab's atoms are marked (s) and the layer's (l), and z is from the slab's highest atom under the layer alone. Atoms count as bonded within 1.22 times the sum of their covalent radii plus 0.1 Å, and hollows of different stacking aren't told apart. Wavenumbers are with the slab held still, so by the reduced mass the stretch of a bond to one of its atoms is too low, by up to about half where that atom is much the lighter. The layer is held still too, so the stretch of a heavy atom's bond to one of its light atoms can be several times too low. The layer serves as the surface. Its atoms stay near their places in the lowest arrangement found in which all touch the slab, and none of the slab's moves by over about 1.8 Å. Each energy is taken against that layer alone. Whatever the equation names is added to the whole layer. Whether such a layer would form, or last at a process's temperature, isn't tested here.", "the_layer_alone_in_rev-vdW-DF2": {"copies_by_their_bonds": {"Mo to 1 Si": 9, "Mo to 2 Mo and 5 Si": 6, "Mo to 1 Mo and 2 Si": 3, "Mo to 1 Mo and 3 Si": 3, "Mo to 2 Si": 3}, "contacts_of_bonding_length_between_copies": {"Mo–Mo": 73}}, "known_errors": ["Against 9 binding energies of H, O and small molecules on Ru, Rh and Ir, derived from measurements, the mean absolute error was 0.33 eV (29% of the mean size) in rev-vdW-DF2, 0.49 (43%) in r²SCAN+rVV10, 0.33 (29%) in optB88-vdW and 0.29 (25%) in RPBE. In rev-vdW-DF2, all of them were too strong. RPBE's error is mostly that of NH₃ and two alkanes, which it binds too weakly or not at all. In rev-vdW-DF2, 7 differences between them of over 0.2 eV (0.61 on average) were 25% off, and 100% had the right sign. So rev-vdW-DF2 missed our pass mark (0.2 eV and 25%, with differences under 50% off and 85% right in sign). Trends between faces are barely tested. No measured case had a halogen, a precursor or a large ligand, or was on Mo or a compound.", "That check is of clean faces. Among spectators only two values were checked, water's binding among O on Ru and CO's barrier to burning among O on Rh (with 0.44 of a layer, against the measured 0.5), and the mean absolute error was 0.18 eV (20% of the mean size) in rev-vdW-DF2, 0.33 (37%) in r²SCAN+rVV10, 0.18 (21%) in optB88-vdW and 0.27 (30%) in RPBE. These are too few for a pass.", "A lower arrangement may exist. A fragment that is no step's reactant has seldom had such a start.", "Of 161 random states and tops on covered faces, a search twice as long from another seed found one lower by over 0.1 eV for 29 (18%), by 1.12 eV at most, and only a higher one for 25. It found one for 1 of the 2 that had none.", "In 14 random cases with no spin in the narrower cells, VASP's r²SCAN+rVV10 gave the saddles' heights over their two ends within 0.008 eV of this program's on average (1.0% of their mean size), and 0.04 eV at worst."], "search": "The learned potential PET-MAD relaxed 112 starts, and then 64 changes to the lowest. The starts brought the free molecule down onto the layer, and as that could bond its centre to the surface, 48 more were docked. Another learned potential relaxed the lowest again, with more starts. DFT relaxed 5 of the proposed structures.", "reaction": "SiH3N(CH3)2(g) → SiH3N(CH3)2*", "its_energy_eV": {"covered": {"rev-vdW-DF2": -3.75, "r²SCAN+rVV10": -4.06, "optB88-vdW": -3.64, "RPBE": -2.71, "range": "1.35 eV, 38% of their mean size (0.42 eV without RPBE)", "signs": "agree"}, "clean": {"rev-vdW-DF2": -1.28, "r²SCAN+rVV10": -1.38, "optB88-vdW": -1.3, "RPBE": -0.22}}, "rise_from_the_clean_face_eV": {"rev-vdW-DF2": -2.47, "r²SCAN+rVV10": -2.68, "optB88-vdW": -2.34, "RPBE": -2.49, "range": "0.34 eV, 14% of their mean size (0.34 eV without RPBE)", "signs": "agree"}, "in_rev-vdW-DF2": {"bonded": "N to 1 Mo; Si to 4 Mo; H to 1 Mo (×2)", "bonded_on_the_clean_face": "N to 1 Si", "bonds_to_the_slab_Å": {"N5–Mo(l)": [2.19], "Si10–Mo(l)": [2.68, 2.71, 2.75, 2.83], "H11–Mo(l)": [1.82], "H13–Mo(l)": [1.81]}, "own_bonds_Å": {"C1–N5": 1.48, "N5–C6": 1.48, "N5–Si10": 1.89, "Si10–H11": 1.79, "Si10–H12": 1.5, "Si10–H13": 1.78}, "bader_charge_e": -0.7, "bader_charges_e": {"C1": 0.29, "N5": -1.34, "C6": 0.29, "Si10": 1.64}, "work_function_eV": {"the_layer_alone": 4.26, "with_it": 4.09}, "wavenumbers_cm-1": "82 115 143 170 186 220 235 283 345 378 435 529 565 678 712 728 868 885 972 1006 1072 1098 1134 1197 1380 1406 1422 1428 1442 1443 1537 1576 2067 2897 2905 2968 2974 3033 3039", "structure_Å": "C1 0.00 0.00 5.90; H2 0.76 0.77 6.10; H3 -0.86 0.47 5.42; H4 -0.32 -0.44 6.86; N5 0.58 -1.05 5.03; C6 1.80 -1.58 5.70; H7 1.52 -2.07 6.65; H8 2.49 -0.74 5.91; H9 2.31 -2.30 5.06; Si10 -0.62 -2.35 4.39; H11 0.71 -3.53 4.38; H12 -1.17 -2.95 5.65; H13 -1.86 -1.07 4.46; Mo(l) 0.88 -0.44 2.94; Mo(l) -1.55 -3.14 2.01; Mo(l) -2.14 -0.81 2.69; Mo(l) 0.86 -3.71 2.57"}, "notes": ["SiH3N(CH3)2* is bound differently on the clean face (N to 1 Si), so the two faces' values are of unlike states."], "doubts": ["Some of these results are doubtful; see the notes after them."], "notes_on_the_results": {"doubts": ["SiH3N(CH3)2* moves distant atoms of the slab or the layer by up to 1.3 Å, so its energy may include a change of the face itself.", "In rev-vdW-DF2 2 of 5 starts of SiH3N(CH3)2* didn't stay as they were. The lowest of those became SiHN(CH3)2* + 2 H*, 1.08 eV below the given state, which may be short-lived.", "On PET-MAD 64 of 112 starts of SiH3N(CH3)2* broke up, so it may split as it lands. Its state is only the lowest that stayed whole."]}, "run_times": ["a search for a fragment's layers with the learned potential PET-MAD (112 atoms): 2,851 s on 16 vCPUs (AMD EPYC).", "anneals by molecular dynamics, and relaxations with a learned potential, and not DFT (108 atoms): 99 s on one shared H100.", "relaxations with a learned potential, and not DFT, 2 runs (108 to 121 atoms): 1 to 44 s each on one shared H100.", "rev-vdW-DF2 relaxation of a slab in our DFT code, 10 runs (108 to 121 atoms): 120 to 1,388 s each on 16 vCPUs (AMD EPYC, Intel Xeon).", "rev-vdW-DF2 single point on a slab in our DFT code, with a search for lower electronic states, 4 runs (108 to 121 atoms): 69 to 436 s each on 16 vCPUs (AMD EPYC, Intel Xeon).", "a search for a fragment's poses with the learned potential PET-MAD (121 atoms): 2,975 s on 16 vCPUs (Intel Xeon).", "r²SCAN+rVV10 single point on a slab in our DFT code, with a search for lower electronic states, 2 runs (108 to 121 atoms): 201 to 256 s each on 16 vCPUs (AMD EPYC).", "optB88-vdW single point on a slab in our DFT code, with a search for lower electronic states, 2 runs (108 to 121 atoms): 102 to 135 s each on 16 vCPUs (Intel Xeon).", "RPBE single point on a slab in our DFT code, with a search for lower electronic states, 2 runs (108 to 121 atoms): 73 to 173 s each on 16 vCPUs (AMD EPYC, Intel Xeon).", "rev-vdW-DF2 force constants of an adsorbate by finite differences in our DFT code, 3 runs (121 atoms): 366 to 1,756 s each on 16 vCPUs (AMD EPYC)."]}